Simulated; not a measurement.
{"formula": "C10H9NO3S", "space_group": "P-1", "property": "orbital make-up of the electronic states", "method": {"name": "r²SCAN+rVV10, with Löwdin's projections of the states", "program": "our DFT code", "known_error": "In our tests on 61 crystals, our DFT code and VASP agreed within 0.05 eV on a centre and 1 point on a share nine times in ten, but another choice of orbitals often changes a share by 10 to 60% of itself, and typically moves a centre by 0.1 eV, or by 0.3 for an early metal's d and 0.7 for a metal's p."}, "notes": ["Our DFT code projects the states on free atoms' orbitals, made orthogonal by Löwdin's method, and our own script averages over energy, so counts and shares are approximate.", "A shell's centre is the mean energy of the middle 80% of its filled states, over all its element's atoms, and its marks are the means around their 10% and 90% points. Its count includes its share of the bonds, so a formally empty shell has one too.", "Energies are from the valence-band top, and states are counted down to −12 eV. A shell may have gaps between its marks, so its centre is a mean and needn't be a level. Weight in a distant band can pull a mark far out, and the centre too.", "The shares of the highest filled and the lowest empty state are means over any states that are degenerate with them. Those within 0.3 eV can differ, since a flatter band nearby can outweigh that state.", "The rest of the states lies in shells that aren't named, such as most elements' outer s, or in no orbital, as between the atoms.", "The remaining notes are on the crystal's structure and ground state.", "In a crystal of molecules, the gap in r²SCAN+rVV10 was typically 35 to 45% narrower than by G₀W₀ in our tests."], "caution": "Some of these results are doubtful; see the notes after them.", "structure": {"cell": {"a": 6.839, "b": 7.857, "c": 10.145, "alpha": 104.25, "beta": 93.79, "gamma": 112.57}, "sites": [["C", "2i", 0.0897, 0.2825, 0.1349], ["C", "2i", 0.1893, 0.7694, 0.4074], ["C", "2i", 0.2096, 0.4668, 0.3877], ["C", "2i", 0.211, 0.9541, 0.4706], ["C", "2i", 0.2406, 0.6574, 0.4784], ["C", "2i", 0.2897, 0.3003, 0.0767], ["C", "2i", 0.2833, 0.0251, 0.6131], ["C", "2i", 0.3138, 0.7292, 0.62], ["C", "2i", 0.3322, 0.9136, 0.6864], ["C", "2i", 0.3731, 0.1713, 0.0654], ["H", "2i", 0.0364, 0.7259, 0.942], ["H", "2i", 0.027, 0.1548, 0.1707], ["H", "2i", 0.1761, 0.0421, 0.4138], ["H", "2i", 0.3015, 0.1694, 0.6673], ["H", "2i", 0.2989, 0.0439, 0.0992], ["H", "2i", 0.3651, 0.4282, 0.0438], ["H", "2i", 0.3552, 0.6433, 0.676], ["H", "2i", 0.3885, 0.9739, 0.7969], ["H", "2i", 0.5194, 0.1916, 0.0234], ["O", "2i", 0.1315, 0.409, 0.8074], ["O", "2i", 0.2344, 0.724, 0.1435], ["O", "2i", 0.2436, 0.341, 0.4208], ["N", "2i", 0.1308, 0.4498, 0.2532], ["S", "2i", 0.0939, 0.6409, 0.2321]], "relaxed_in": "r²SCAN+rVV10", "starting_structure": "a measured one from the Crystallography Open Database"}, "values": {"filled_shells": {"C 2p": {"electrons_per_atom": 2.8, "centre_eV": -4.19, "lower_mark_eV": -8.8, "upper_mark_eV": -0.4}, "H 1s": {"electrons_per_atom": 0.7, "centre_eV": -4.92, "lower_mark_eV": -9.0, "upper_mark_eV": -2.3}, "O 2p": {"electrons_per_atom": 4.7, "centre_eV": -3.04, "lower_mark_eV": -6.4, "upper_mark_eV": -0.5}, "N 2p": {"electrons_per_atom": 3.6, "centre_eV": -4.78, "lower_mark_eV": -11.0, "upper_mark_eV": -0.2}, "S 3p": {"electrons_per_atom": 1.7, "centre_eV": -7.11, "lower_mark_eV": -10.6, "upper_mark_eV": -4.0}}, "shares_within_0.3_eV_of_the_valence_band_top_percent": {"C 2p": 63, "O 2p": 19, "N 2p": 14, "H 1s": 2, "the rest": 1}, "shares_within_0.3_eV_of_the_conduction_band_bottom_percent": {"C 2p": 74, "O 2p": 16, "N 2p": 3, "S 3p": 3, "the rest": 4}, "shares_of_the_highest_filled_state_percent": {"C 2p": 60, "N 2p": 23, "O 2p": 13, "H 1s": 2, "the rest": 1}, "shares_of_the_lowest_empty_state_percent": {"C 2p": 74, "O 2p": 15, "N 2p": 3, "S 3p": 2, "the rest": 5}}, "ground_state": {"method": "r²SCAN+rVV10", "program": "our DFT code", "energy_above_hull_meV_per_atom": 278, "magnetic_order": "none"}, "notes_on_the_results": {"notes": ["What a shell has below the lowest energy that is counted, as in the 2s bands of N, O and F, is left out, so its count can be short. That limit may run through a band here, so the marks and centres of N 2p and S 3p may depend on it.", "The remaining notes are on the crystal's structure and ground state.", "Its volume ends 8% smaller than in the measured structure from which it began. The calculation leaves out thermal and zero-point expansion."]}, "run_times": {"this_property": ["Our DFT code, r²SCAN+rVV10 single point with density of states (48 atoms, 48 k-points, 432-point k-mesh for the density of states): 94 s on 16 vCPUs (AMD EPYC)."]}}